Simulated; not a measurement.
{"formula": "Li3MnO4", "space_group": "Pmn2_1", "property": "refractive index and optical absorption", "method": {"name": "r²SCAN+U by independent particles, moved to HSE06's gap, without excitons, local fields, phonons or spin–orbit coupling", "program": "dft", "known_error": "We have no test on magnets, and in our tests on 54 other crystals with direct gaps over 1.2 eV, it missed the refractive index measured below the gap by 3% on average."}, "notes": ["In a magnet one shift for all transitions is crude, and those within an ion's own shell, which colour many such crystals, are missing.", "The onsets share the error of HSE06's gap. In our tests on 44 magnetic insulators of 3d metals, HSE06 missed the measured gap, mostly an edge of absorption, by 0.7 eV on average, and was usually too wide.", "The remaining notes are on the crystal's structure and ground state.", "In our tests on oxides, the gap in r²SCAN with a U missed measured ones by 0.5 eV on average, and was about as often too wide as too narrow.", "r²SCAN+U can choose the wrong magnetic order, or give one to a crystal that really has none."], "caution": "The crystal's structure or ground state is in some doubt; see the notes after the results.", "values": {"refractive_index_at_long_wavelengths": 1.91, "electronic_permittivity": 3.63, "refractive_index_at_589_nm": 1.97, "refractive_index_at_589_nm_by_polarisation": {"along a": 1.96, "along b": 1.98, "along c": 1.96}, "birefringence_at_long_wavelengths": 0.012, "birefringence_at_589_nm": 0.016, "abbe_number": 19, "onset_of_direct_absorption_at_1_per_μm_eV": 3.57, "onset_above_band_gap_eV": 0.05, "onset_of_direct_absorption_at_10_per_μm_eV": 3.89, "direct_absorption_at_589_nm_per_μm": 0, "efficiency_of_an_ideal_solar_cell_0.5_μm_thick_by_direct_absorption_percent": 1.0}, "structure": {"cell": {"a": 6.254, "b": 5.373, "c": 4.915}, "sites": [["Li", "2a", 0, 0.162, 0], ["Li", "4b", 0.2476, 0.3296, 0.4992], ["Mn", "2a", 0, 0.8282, 0.4915], ["O", "2a", 0, 0.1277, 0.5982], ["O", "2a", 0, 0.8239, 0.1471], ["O", "4b", 0.223, 0.6795, 0.6006]], "relaxed_in": "r²SCAN+U (U = 1.7 eV on Mn)", "starting_structure": "a calculated one from the Materials Cloud three-dimensional crystals database, as copied in the data set Massive Atomic Diversity"}, "ground_state": {"method": "r²SCAN+U", "program": "dft", "energy_above_hull_meV_per_atom": 60, "magnetic_order": "ferromagnetic", "kind_of_order_is_decided_in_this_method": false}, "notes_on_the_results": {"notes": ["Every transition is moved up by 1.40 eV, which makes the least direct gap 3.53 eV, as in HSE06. That is also its band gap, to within 0.02 eV.", "The transition across r²SCAN+U's least direct gap, at Γ, is weak: its Kane energy 2|p|²/m is 0.12 eV, as a mean over polarisations (0.37 along a, 0.00 along b and 0.00 along c). The first transition at that point whose mean Kane energy is 1 eV or more lies 2.98 eV higher.", "Some polarisation reaches 1 per μm at 3.54 eV, and at 3.68 eV all of them do, a spread of 0.14 eV. By axis, it is first reached at 3.54 eV along a, 3.68 eV along b and 3.60 eV along c.", "Up to 11 eV, the mean ε₂, smoothed, has peaks of 2.0 at 4.1 eV, 6.0 at 6.6 eV, 6.5 at 7.6 eV and 5.1 at 8.6 eV.", "The remaining notes are on the crystal's structure and ground state.", "The magnetic order is undecided, since the lowest states are too close to rank with confidence.", "The gap depends on the order: in r²SCAN+U and on the same k-points, another state, with opposed spins and no net moment, has a gap that is 0.32 eV wider."]}, "run_times": {"this_property": ["HSE06 single point with band energies (16 atoms, 54 k-points, bands at 9 k-points, spin-polarised): 44 s on 16 vCPUs (AMD EPYC).", "r²SCAN+U single point with independent-particle optics, 2 runs (16 atoms, 240 k-points, spin-polarised): 38 s (1 k-point for the optics, 32 empty bands) and 2.6 min (51 empty bands) on 16 vCPUs (AMD EPYC).", "Together these used 64 vCPU-minutes."]}}